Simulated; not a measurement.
{"formula": "MgTiSn4", "space_group": "I4/mcm", "property": "Bader charges", "method": {"name": "r²SCAN, with Bader's analysis of the density", "program": "our DFT code", "known_error": "In our tests on over 100 crystals, our DFT code's and VASP's mean charges of an element differed by 0.01 e in the median, and by about 0.3 e at most, in perchlorates, where our DFT code's match a calculation with all the electrons."}, "notes": ["A Bader charge is not an oxidation state: in a salt it's usually smaller, and in an alloy it also counts how the atoms share the space.", "Our own script averages the atoms' charges, and gives any maximum of the density on a bond between two like atoms of a non-metal or metalloid to those atoms.", "Electrons between the atoms, as in an electride, count as an atom's unless the density has a maximum there.", "The values leave out spin–orbit coupling.", "The remaining notes are on the crystal's structure and ground state.", "r²SCAN puts grey tin, the reference for Sn, about 0.1 eV per atom too far below white tin, the metal (against the real difference in Mehl et al., arXiv:2010.07168). So a metal's formation energy can be about 0.1 eV too high for each Sn atom, as our fit to measured intermetallics also finds, with a wide scatter. That changes its energy above the hull only where elemental Sn is a competing phase.", "r²SCAN can give a metal moments that are too large, or that the real one lacks, and can choose the wrong order."], "values": {"mean_charges_e": {"Mg": 1.53, "Ti": 0.94, "Sn": -0.62}, "mean_basin_volumes_Å3": {"Mg": 7.0, "Ti": 13.3, "Sn": 30.8}}, "structure": {"cell": {"a": 6.998, "c": 11.71}, "sites": [["Mg", "4c", 0, 0, 0], ["Ti", "4a", 0, 0, 0.25], ["Sn", "16l", 0.1569, 0.6569, 0.1413]], "relaxed_in": "r²SCAN", "starting_structure": "a calculated one from the Alexandria database"}, "ground_state": {"method": "r²SCAN", "program": "our DFT code", "energy_above_hull_meV_per_atom": 131, "magnetic_order": "antiferromagnetic"}, "run_times": {"this_property": ["Our DFT code, r²SCAN single point with Bader charges (24 atoms, 150 k-points, spin-polarised): 59 s on 16 vCPUs (Intel Xeon)."]}}